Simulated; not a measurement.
{"formula": "MoMnB2", "space_group": "Amm2", "property": "orbital make-up of the electronic states", "method": {"name": "r²SCAN, with Löwdin's projections of the states", "program": "our DFT code", "known_error": "In our tests on 61 crystals, our DFT code and VASP agreed within 0.05 eV on a centre and 1 point on a share nine times in ten, but another choice of orbitals often changes a share by 10 to 60% of itself, and typically moves a centre by 0.1 eV, or by 0.3 for an early metal's d and 0.7 for a metal's p."}, "notes": ["Our DFT code projects the states on free atoms' orbitals, made orthogonal by Löwdin's method, and our own script averages over energy, so counts and shares are approximate.", "A shell's centre is the mean energy of the middle 80% of its filled states, over all its element's atoms, and its marks are the means around their 10% and 90% points. Its count includes its share of the bonds, so a formally empty shell has one too.", "Energies are from the Fermi level, and states are counted down to −12 eV, or −17 for Mo 4d and B 2p. A shell may have gaps between its marks, so its centre is a mean and needn't be a level. Weight in a distant band can pull a mark far out, and the centre too.", "Densities of states are of both spins, and are converged to about 5%, except beside narrow peaks and in dips. Those at the Fermi level are averaged over about 0.1 eV, so beside a steep edge they take in its tail.", "The rest of the states lies in shells that aren't named, such as most elements' outer s, or in no orbital, as between the atoms. Most metals' empty p shells aren't projected on, so their neighbours' counts and shares take in part of that weight.", "The remaining notes are on the crystal's structure and ground state.", "r²SCAN can give a metal moments that are too large, or that the real one lacks, and can choose the wrong order."], "values": {"filled_shells": {"Mo 4d": {"electrons_per_atom": 5.2, "centre_eV": -3.55, "lower_mark_eV": -7.6, "upper_mark_eV": -0.8}, "Mn 3d": {"electrons_per_atom": 5.7, "centre_eV": -2.8, "lower_mark_eV": -5.4, "upper_mark_eV": -0.8}, "B 2p": {"electrons_per_atom": 2.6, "centre_eV": -5.1, "lower_mark_eV": -9.4, "upper_mark_eV": -2.2}}, "states_at_the_fermi_level_per_eV_per_atom": 0.22, "mean_states_per_eV_per_atom_in_ranges_from_the_fermi_level": {"−1.5 to 0 eV": 0.44, "−0.3 to 0 eV": 0.25, "0 to 0.3 eV": 0.25, "0 to 1.5 eV": 0.41}, "shares_at_the_fermi_level_percent": {"Mo 4d": 49, "Mn 3d": 36, "B 2p": 11, "the rest": 3}, "states_at_the_fermi_level_per_eV_per_atom_of_its_element": {"Mo 4d": 0.44, "Mn 3d": 0.32, "B 2p": 0.05}}, "structure": {"cell": {"a": 3.019, "b": 3.123, "c": 8.115}, "sites": [["Mo", "2a", 0, 0, 0], ["Mn", "2b", 0.5, 0, 0.2873], ["B", "2a", 0, 0, 0.7113], ["B", "2b", 0.5, 0, 0.5855]], "relaxed_in": "r²SCAN", "starting_structure": "a calculated one, made by putting other elements into a structure from the Materials Project or the Crystallography Open Database and relaxing it with the learned potential PET-OMat"}, "ground_state": {"method": "r²SCAN", "program": "our DFT code", "energy_above_hull_meV_per_atom": 8, "magnetic_order": "antiferromagnetic"}, "notes_on_the_results": {"notes": ["Within 1.5 eV of the Fermi level the density of states, per eV and atom and averaged over about 0.1 eV, is highest (0.77) at the upper end of that range. Within 1.5 eV of the Fermi level it is lowest (0.20) at −0.05 eV."]}, "run_times": {"this_property": ["Our DFT code, r²SCAN single point with density of states (8 atoms, 864 k-points, 5,324-point k-mesh for the density of states, spin-polarised): 76 s on 16 vCPUs (AMD EPYC)."]}}